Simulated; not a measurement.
{"formula": "MgSiAs2", "space_group": "I-42d", "property": "phonon-limited carrier mobility", "of": {"carriers": "electrons"}, "method": {"name": "Iterated Boltzmann equation with all phonons and electron–phonon matrix elements in PBEsol at the structure given, dipoles and quadrupoles included, on bands that our own script fitted to HSE06's, without spin–orbit coupling", "program": "ABINIT 10.8.3, and our DFT code for HSE06's bands", "known_error": "It leaves out defects, dopants and two-phonon scattering, and in our tests on ten mobilities it gave 0.7 to 3.2 times the measured value, and typically 1.7 times."}, "notes": ["The conductivity mass is the harmonic mean over three axes.", "Values without an axis are means over directions.", "The acoustic phonons' share is that of the resistivity's mean over directions, on the coarser mesh of wavevectors.", "The remaining notes are on the crystal's structure and ground state.", "The gap in r²SCAN is typically 20 to 30% too narrow, by our tests."], "caution": "Some of these results are doubtful; see the notes after them.", "values": {"drift_mobility_300K_cm2_per_V_s": 530, "drift_mobility_by_axis_300K_cm2_per_V_s": {"a": 570, "c": 450}, "weighted_mobility_300K_cm2_per_V_s": 110, "diffusion_coefficient_300K_cm2_per_s": 14, "momentum_relaxation_time_300K_fs": 110, "acoustic_branches_share_of_resistance_to_nearest_5_percent": 15, "conductivity_mass_300K_in_electron_masses": 0.35, "conductivity_mass_by_axis_300K_in_electron_masses": {"a": 0.33, "c": 0.41}, "density_of_states_mass_of_all_valleys_300K_in_electron_masses": 0.34, "effective_density_of_states_300K_1e19_per_cm3": 0.5, "modelled_seebeck_coefficient_at_1e18_per_cm3_300K_microvolt_per_K": -310, "modelled_highest_power_factor_300K_microwatt_per_cm_K2": 12, "electronic_permittivity": 8.8, "static_permittivity": 11.1, "highest_phonon_energy_meV": 51}, "structure": {"cell": {"a": 5.917, "c": 10.686}, "sites": [["Mg", "4a", 0, 0, 0], ["Si", "4b", 0, 0, 0.5], ["As", "8d", 0.2865, 0.25, 0.125]], "relaxed_in": "r²SCAN", "starting_structure": "a calculated one from the Materials Project"}, "ground_state": {"method": "r²SCAN", "program": "our DFT code", "energy_above_hull_meV_per_atom": 0, "magnetic_order": "none"}, "notes_on_the_results": {"notes": ["The electrons lie in one valley at Γ. The band's next minimum is 0.29 eV further from the gap, in four valleys near k = (0.17, 0, 1) in the cell's reciprocal vectors. The valleys' places and number are PBEsol's.", "The permittivities are PBEsol's, with its gap widened by 0.70 eV, as much as HSE06 widens it between PBEsol's edges. 1/ε∞ − 1/ε₀, together with the polar phonons' energy, sets how strongly those of long wavelength scatter. At shorter wavelengths the scattering keeps more of PBEsol's own screening.", "The Seebeck coefficient and the power factor are from a model with these carriers alone, in which the conductivity is a power of the energy, fitted to the Boltzmann equation's solution. The power factor is the highest within the doping that the model covers, at about 6 × 10¹⁸ per cm³. The model leaves out scattering by dopants, screening by their carriers, and phonon drag. In our tests on 19 samples of seven crystals, within the doping that it covers, it gave 0.3 to 1.4 times the measured Seebeck coefficients, and typically 0.8 times. It gave 1.2 to 6 times four measured power factors. With a third as many wavevectors the power factor is 14% higher.", "With PBEsol's own bands (conductivity mass 0.37 mₑ) and electronic permittivity (10.2), the mobility would be about 1.1 times as high. With a third as many wavevectors for the carriers, the mobility is 12% higher, so a finer mesh would probably lower it further. That is for the mean. The coarser mesh gives 630 in the basal plane and 520 along c."]}, "run_times": {"this_property": ["ABINIT, PBEsol search for band valleys with its ground state (8 atoms): 5.8 min on 32 vCPUs (Intel Xeon).", "ABINIT, PBEsol DFPT electron–phonon coupling with its ground state and iterative Boltzmann mobilities (8 atoms, 3×3×3 q-mesh, k-meshes up to 50×50×50 near the band edge): 27 min on 60 vCPUs (AMD EPYC)."]}}